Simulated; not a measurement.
{"formula": "Zr2NiAl3", "space_group": "R-3m", "property": "a calculation that gave no result", "of": {"calculation": "magnetocrystalline anisotropy", "settings": {"functional": "r2SCAN", "self-consistent": false}}, "method": {"name": "magnetocrystalline anisotropy, for the crystal as relaxed in r²SCAN", "program": "dft"}, "caution": "The crystal's structure or ground state is in some doubt; see the notes after the results.", "structure": {"cell": {"a": 5.257, "c": 12.473}, "sites": [["Zr", "6c", 0, 0, 0.3734], ["Ni", "3a", 0, 0, 0], ["Al", "9d", 0.5, 0, 0.5]], "relaxed_in": "r²SCAN", "starting_structure": "a calculated one from the Materials Project"}, "ground_state": {"method": "r²SCAN", "program": "dft", "energy_above_hull_meV_per_atom": 8, "magnetic_order": "antiferromagnetic"}, "notes_on_the_results": {"notes": ["The anisotropy is not settled, since the spins' response to spin–orbit coupling could not be solved.", "The remaining notes are on the crystal's structure and ground state.", "DFT often gives a metal weak moments that the real one lacks, so this one's may not be real."]}, "run_times": {"this_calculation": ["r²SCAN single point with force-theorem magnetic anisotropy, stopped by an error (12 atoms, 196 k-points, spin-polarised): 21 s on 16 vCPUs (AMD EPYC)."]}}